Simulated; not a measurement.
{"formula": "MgNi2TeO6", "space_group": "P2_1/c", "property": "electronic permittivity and Born charges", "method": {"name": "HSE06 perturbation theory, with the ions held, on the structure from r²SCAN+U (U = 2.4 eV on Ni), in its magnetic order", "program": "dft", "known_error": "In our tests of HSE06 on 15 magnetic insulators, beside four in which it gave no value or didn't finish, the electronic permittivity was typically 6% from the measured one, and no crystal's mean error was much over 10%, except in two compounds of Eu, whose values were 20 and 51% too high."}, "notes": ["The indices and the reflectance, at normal incidence, hold well below the gap and above the vibrations, and the polarisability is by Clausius and Mossotti's relation. A single permittivity is a mean over directions, and the single index and the reflectance follow from the mean electronic permittivity. The principal indices are listed lowest first, and the birefringence is their spread.", "Tensors have x along a and y in the plane of a and b, and a Born tensor is that of the atom at its site's listed position, with a row for each direction of the field. An element's sites are numbered in the structure's order.", "The structure's stability wasn't tested in HSE06.", "The values leave out spin–orbit coupling.", "The remaining notes are on the crystal's structure and ground state.", "In our tests on oxides of divalent Mn or Ni, the gap in r²SCAN with a U was mostly too narrow, by up to 1.8 eV.", "r²SCAN+U can choose the wrong magnetic order, or give one to a crystal that really has none."], "caution": "Some of these results are doubtful; see the notes after them.", "structure": {"cell": {"a": 5.149, "b": 5.248, "c": 9.221, "beta": 123.11}, "sites": [["Mg", "2a", 0, 0, 0], ["Ni", "4e", 0.2022, 0.0445, 0.7055], ["Te", "2d", 0.5, 0, 0.5], ["O", "4e", 0.1476, 0.1799, 0.4672], ["O", "4e", 0.2185, 0.7115, 0.3947], ["O", "4e", 0.4111, 0.1039, 0.277]], "relaxed_in": "r²SCAN+U (U = 2.4 eV on Ni)", "starting_structure": "a calculated one from the Alexandria database"}, "values": {"electronic_permittivity": 3.92, "refractive_index": 1.98, "principal_refractive_indices": [1.939, 1.98, 2.023], "birefringence": 0.085, "reflectance_below_the_gap": 0.108, "electronic_polarisability_Å3_per_formula_unit": 12.3, "electronic_permittivity_tensor": [[4.09, 0, 0.02], [0, 3.76, 0], [0.02, 0, 3.92]], "born_charges_e": [{"site": "Mg", "mean": 2.35, "tensor": [[2.2, 0.15, -0.16], [-0.15, 2.54, 0.21], [0.14, 0.26, 2.31]]}, {"site": "Ni", "mean": 2.17, "tensor": [[2.27, 0.12, 0.07], [0.12, 2.12, -0.15], [0, 0.09, 2.11]]}, {"site": "Te", "mean": 5.04, "tensor": [[5.6, 0.13, 0.01], [0.47, 4.52, -0.14], [0.08, 0.51, 5.01]]}, {"site": "O1", "mean": -2.02, "tensor": [[-2.33, 0.24, -0.01], [0.23, -1.81, 0.06], [-0.05, -0.11, -1.9]]}, {"site": "O2", "mean": -1.95, "tensor": [[-1.96, -0.07, -0.11], [-0.19, -2.13, -0.37], [-0.14, -0.49, -1.75]]}, {"site": "O3", "mean": -1.9, "tensor": [[-1.87, 0.19, 0.12], [0.19, -1.71, 0.37], [0.07, 0.28, -2.11]]}]}, "ground_state": {"method": "r²SCAN+U", "program": "dft", "energy_above_hull_meV_per_atom": 68, "magnetic_order": "antiferromagnetic"}, "notes_on_the_results": {"notes": ["Those differ slightly, which adds to the error of any difference between the runs, and can by itself fail a check.", "The field's k-mesh was a little too coarse. So HSE06's response is corrected by half of the change that PBEsol+U shows from that mesh to a converged one, since HSE06's electronic permittivity changed by about that share in our tests. Uncorrected, the mean electronic permittivity is 3.88.", "The remaining notes are on the crystal's structure and ground state.", "The crystal lies 68 meV per atom above another structure of this formula, one from our own calculations in space group R3."]}, "run_times": {"this_property": ["HSE06 single point (20 atoms, 12 k-points, spin-polarised): 36 s on 16 vCPUs (AMD EPYC).", "HSE06 DFPT permittivity and Born charges with their ground state (20 atoms, 12 k-points, spin-polarised): 24 min on 16 vCPUs (AMD EPYC).", "PBEsol+U single point (20 atoms, 48 k-points, spin-polarised): 19 s on 4 vCPUs (AMD EPYC).", "PBEsol+U single point (20 atoms, 200 k-points, spin-polarised): 26 s on 16 vCPUs (AMD EPYC).", "PBEsol+U single point with band energies, 2 runs (20 atoms, 200 k-points, spin-polarised): 27 s (bands at 19 k-points) and 43 s (bands at 102 k-points) on 16 vCPUs (AMD EPYC).", "PBEsol+U DFPT permittivity and Born charges with their ground state (20 atoms, 12 k-points, spin-polarised): 1.7 min on 16 vCPUs (AMD EPYC).", "PBEsol+U DFPT permittivity and Born charges with their ground state (20 atoms, 72 k-points, further k-points of its own for the field's response, spin-polarised): 97 s on 16 vCPUs (AMD EPYC).", "Together these used 7.9 vCPU-hours."]}}